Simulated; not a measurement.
{"formula": "MgAs2I8", "space_group": "P-1", "property": "orbital make-up of the electronic states", "method": {"name": "r²SCAN+rVV10, with Löwdin's projections of the states", "program": "our DFT code", "known_error": "In our tests on 61 crystals, our DFT code and VASP agreed within 0.05 eV on a centre and 1 point on a share nine times in ten, but another choice of orbitals often changes a share by 10 to 60% of itself, and typically moves a centre by 0.1 eV, or by 0.3 for an early metal's d and 0.7 for a metal's p."}, "notes": ["Our DFT code projects the states on free atoms' orbitals, made orthogonal by Löwdin's method, and our own script averages over energy, so counts and shares are approximate.", "A shell's centre is the mean energy of the middle 80% of its filled states, over all its element's atoms, and its marks are the means around their 10% and 90% points. Its count includes its share of the bonds, so a formally empty shell has one too.", "Energies are from the valence-band top, and states are counted down to −17 eV. A shell may have gaps between its marks, so its centre is a mean and needn't be a level. Weight in a distant band can pull a mark far out, and the centre too.", "The shares of the highest filled and the lowest empty state are means over any states that are degenerate with them. Those within 0.3 eV can differ, since a flatter band nearby can outweigh that state.", "The rest of the states lies in shells that aren't named, such as most elements' outer s, or in no orbital, as between the atoms. Most metals' empty p shells aren't projected on, so their neighbours' counts and shares take in part of that weight.", "These states are calculated without spin–orbit coupling, which would split I 5p.", "The remaining notes are on the crystal's structure and ground state.", "The gap of a halide in r²SCAN+rVV10 is typically 25 to 35% too narrow, by our tests.", "With spin–orbit coupling a gap in r²SCAN+rVV10 is usually too narrow, so it needn't be nearer the real one than the gap without."], "caution": "The crystal's structure or ground state is in some doubt; see the notes after the results.", "values": {"filled_shells": {"As 4s": {"electrons_per_atom": 1.9, "centre_eV": -10.19, "lower_mark_eV": -13.6, "upper_mark_eV": -2.7}, "As 4p": {"electrons_per_atom": 2.8, "centre_eV": null, "lower_mark_eV": null, "upper_mark_eV": -1.9}, "I 5p": {"electrons_per_atom": 5.2, "centre_eV": -1.62, "lower_mark_eV": -3.8, "upper_mark_eV": -0.4}}, "shares_within_0.3_eV_of_the_valence_band_top_percent": {"I 5p": 95, "As 4s": 3, "As 4p": 1, "the rest": 1}, "shares_within_0.3_eV_of_the_conduction_band_bottom_percent": {"As 4p": 52, "I 5p": 40, "As 4s": 1, "the rest": 7}, "shares_of_the_highest_filled_state_percent": {"I 5p": 97, "As 4s": 1, "As 4p": 1, "the rest": 1}, "shares_of_the_lowest_empty_state_percent": {"As 4p": 54, "I 5p": 38, "As 4s": 1, "the rest": 7}}, "structure": {"cell": {"a": 4.161, "b": 9.869, "c": 9.915, "alpha": 94.71, "beta": 90.05, "gamma": 91.05}, "sites": [["Mg", "1a", 0, 0, 0], ["As", "2i", 0.4242, 0.2793, 0.7345], ["I", "2i", -0.0068, 0.7067, 0.0485], ["I", "2i", 0.0036, 0.7881, 0.4616], ["I", "2i", 0.468, 0.5377, 0.7149], ["I", "2i", 0.484, 0.9459, 0.7984]], "relaxed_in": "r²SCAN+rVV10", "starting_structure": "a calculated one from the Alexandria database"}, "ground_state": {"method": "r²SCAN+rVV10", "program": "our DFT code", "energy_above_hull_meV_per_atom": 17, "magnetic_order": "none"}, "notes_on_the_results": {"notes": ["Part of As 4p lies far down, among the s bands, which pull its lower mark down to −9.7 eV, and can pull its centre too, which comes out at −3.90 eV, so neither is given as a value.", "The remaining notes are on the crystal's structure and ground state.", "The crystal's relaxation moved far from the starting structure."]}, "run_times": {"this_property": ["Our DFT code, r²SCAN+rVV10 single point with density of states (11 atoms, 54 k-points, 468-point k-mesh for the density of states): 77 s on 16 vCPUs (Intel Xeon)."]}}